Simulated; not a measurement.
{"formula": "YAg2SnCl8", "space_group": "P2/m", "property": "electric field gradients and quadrupole couplings", "method": {"name": "r²SCAN+rVV10", "program": "dft", "known_error": "In our tests on 74 crystals, 83 quadrupole couplings of various elements lay typically 10% from the measured ones, and within 25% four times in five, though small ones can be far off."}, "notes": ["The gradients are for atoms at rest. Vzz is the tensor's principal value of largest size. A coupling is the size of eQVzz/h, for the isotope's tabulated quadrupole moment Q (Stone, IAEA, INDC(NDS)-0833, 2021). A site's number counts its element's sites in the structure's order.", "Spin–orbit coupling is left out, which can move the gradients at and beside Sn. In our tests it moved some heavy elements' by next to nothing, and Bi's in Bi₂Se₃ by over half."], "caution": "Some of these results are doubtful; see the notes after them.", "values": {"sites": {"Ag": {"Vzz_1e21_V_per_m2": 3.97, "asymmetry": 0.04}, "Y": {"Vzz_1e21_V_per_m2": -4.51, "asymmetry": 0.95}, "Sn": {"Vzz_1e21_V_per_m2": -7.23, "asymmetry": 0.56}, "Cl1": {"Vzz_1e21_V_per_m2": -6.29, "asymmetry": 0.33, "Vzz_axis": "at 81° to its shortest bond (to Y)", "isotope": "35Cl", "quadrupole_coupling_size_MHz": 12.4, "highest_NQR_line_MHz": 6.32}, "Cl2": {"Vzz_1e21_V_per_m2": 16.9, "asymmetry": 0.51, "Vzz_axis": "towards a neighbouring Sn", "isotope": "35Cl", "quadrupole_coupling_size_MHz": 33.4, "highest_NQR_line_MHz": 17.4}, "Cl3": {"Vzz_1e21_V_per_m2": -9.85, "asymmetry": 0.91, "Vzz_axis": "at 84° to its shortest bond (to Y)", "isotope": "35Cl", "quadrupole_coupling_size_MHz": 19.5, "highest_NQR_line_MHz": 11.0}}}, "structure": {"cell": {"a": 6.1, "b": 7.963, "c": 6.416, "beta": 93.28}, "sites": [["Ag", "2i", 0, 0.2527, 0], ["Y", "1g", 0.5, 0, 0.5], ["Sn", "1h", 0.5, 0.5, 0.5], ["Cl", "2m", 0.2414, 0, 0.1629], ["Cl", "2n", 0.2347, 0.5, 0.1731], ["Cl", "4o", 0.2676, 0.2493, 0.6566]], "relaxed_in": "r²SCAN+rVV10", "starting_structure": "a calculated one from the Alexandria database"}, "ground_state": {"method": "r²SCAN+rVV10", "program": "dft", "energy_above_hull_meV_per_atom": 68, "magnetic_order": "none"}, "notes_on_the_results": {"notes": ["By Löwdin's projections, Cl1's p orbital along the axis of Vzz holds 1.91 electrons, and the two across it 1.82 each on average; Cl2's p orbital along the axis of Vzz holds 1.63 electrons, and the two across it 1.92 each on average; Cl3's p orbital along the axis of Vzz holds 1.92 electrons, and the two across it 1.76 each on average. These counts move charge from anions to cations, so they compare only between sites with like neighbours, and to about 0.03 electron. In our tests such counts followed large changes of a gradient, but not always those of about 10%.", "At Ag, Y and Sn, a coarser mesh of k-points may change the gradient by up to a quarter, or by 0.04 × 10²¹ V/m² where it is small.", "Where the asymmetry is near 1, Vzz's sign and axis say little.", "The remaining notes are on the crystal's structure and ground state.", "The ground state's Fermi level lies about 0.4 eV below a gap of about 2.6 eV, with 1 hole between them for every 12 atoms.", "In our runs, under 1% of the halogen-rich crystals that began from a measured structure were metals without moments. So the real crystal may distort, split its valences or take moments, and have a gap, though HSE06 seldom opened one in such a metal's own structure."]}, "run_times": {"this_property": ["r²SCAN+rVV10 single point with electric field gradients, 2 runs (12 atoms): 27 s (288 k-points) and 43 s (640 k-points) on 16 vCPUs (Intel Xeon).", "r²SCAN+rVV10 single point (12 atoms, 288 k-points): 47 s on 16 vCPUs (Intel Xeon).", "Together these used 31 vCPU-minutes."]}}